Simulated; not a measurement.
{"formula": "MgRhAl5", "space_group": "P4/mmm", "property": "optical response and colour of a metal", "method": {"name": "r²SCAN", "program": "dft", "known_error": "In our tests on 21 metals, its reflectance near 633 nm missed the measured one by 4 percentage points in the median, but by 19 to 28 in copper, TiN and AuAl₂, and in an earlier test by 38 in VN."}, "notes": ["The spectrum is that of independent particles, without local fields or spin–orbit coupling. The free electrons' damping isn't calculated, but taken as 0.1 eV. The transitions between bands are smeared by 0.1 eV, and their lifetimes, which would smooth peaks and dips, are left out.", "A reflectance is a flat surface's at normal incidence, and the colour is that of its mirror reflection in daylight. They and ε are means over polarisations. The film is free-standing and has that mean ε, and the sunlight is AM1.5G. The sphere is far smaller than the wavelength, and a value for a range is a mean over photon energy.", "The lowest plasmon is taken as the first energy at which ε₁ rises through zero with an ε₂ under 2, or under 5 if that zero is sharp. The strongest peak of energy loss can lie far higher. Over 8 eV ε₁ often grazes zero, so the plasmon can be many eV wide, and another zero could have counted. Its energy hasn't been tested against measurement."], "values": {"unscreened_plasma_energy_of_free_electrons_eV": 5.28, "polarisation_of_plasmon_and_onset": "none, as they are those of the mean ε", "lowest_plasmon_eV": 16.13, "interband_onset_eV": null, "reflectance_percent": {"450 nm": 66, "550 nm": 72, "633 nm": 70, "650 nm": 70}, "permittivity_at_633_nm": {"ε1": -14, "ε2": 38}, "interband_ε2": {"0.5 eV": 32, "0.75 eV": 50, "1 eV": 41, "1.25 eV": 44, "1.5 eV": 48, "2 eV": 37, "3 eV": 14, "5 eV": 6.4}, "plasmonic_quality_−ε1/ε2_at_633_nm": 0.37, "colour_CIELAB": {"L*": 88, "a*": -1, "b*": 4, "C*": 4}, "sunlight_absorbed_by_an_opaque_piece_percent": 32, "daylight_through_a_10_nm_film_percent": 14, "width_of_hyperbolic_range_eV": 0.0, "absorption_of_a_small_sphere_in_water_um2_per_um3": {"400 to 700 nm": 11, "700 to 1350 nm": 3.1}, "mean_interband_ε2_from_800_to_2500_nm": 44}, "structure": {"cell": {"a": 4.236, "c": 6.563}, "sites": [["Mg", "1a", 0, 0, 0], ["Rh", "1b", 0, 0, 0.5], ["Al", "1c", 0.5, 0.5, 0], ["Al", "4i", 0, 0.5, 0.2936]], "relaxed_in": "r²SCAN", "starting_structure": "a guess, made by putting other elements into a known structure and scaling its cell"}, "ground_state": {"method": "r²SCAN", "program": "dft", "energy_above_hull_meV_per_atom": 45, "magnetic_order": "none"}, "notes_on_the_results": {"notes": ["The mean ε₁ first rises through zero at 1.06 eV, but with an ε₂ of 41 that is too damped to count as a plasmon. The lowest zero that is sharp, or has little loss, is the plasmon at 16.13 eV.", "Up to 8 eV, the mean ε₂ of the transitions between bands has local peaks of 52 at 0.8 eV and 51 at 1.4 eV. It is already over 1 at 0.3 eV, the lowest energy that is looked at, so no onset is given. A clear window, in which it stays under 1 just above the plasmon, is looked for only where the plasmon lies under 5 eV.", "At 633 nm, depending on the polarisation, it reflects 69% across c and 73% along c, a contrast of 5 points by the unrounded values.", "The absorption of a small sphere of it in water has no strong, clear peak between 0.5 and 5 eV, but rises to 71 μm² per μm³ by 5 eV. The sphere's plasmon needs ε₁ near −3.5 and a small ε₂.", "From 1.44 eV to 1.65 eV, ε₁ is negative for one polarisation and positive for another, and that is the widest of several such stretches. But to count as hyperbolic it has to be larger in size than ε₂ in both, and no such range is 0.05 eV wide. Within that stretch it comes nearest at 1.46 eV, where ε is −2.7 + 53i across c and 1.8 + 47i along c."]}, "run_times": {"this_property": ["r²SCAN single point with independent-particle optics (7 atoms, 500 k-points, 65 bands, k·p interpolation between the k-points): 42 s on 4 vCPUs (AMD EPYC)."]}}